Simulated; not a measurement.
{"formula": "MgVP4O12", "space_group": "C2/c", "property": "infrared spectrum", "method": {"name": "r²SCAN+U (U = 1 eV on V), from the harmonic vibrations at Γ and the Born charges, with those charges from Berry phases, and with the electronic permittivity in HSE06", "program": "dft", "known_error": "In our tests of r²SCAN on 200 measured infrared and Raman lines of 41 crystals, half of the frequencies were within 1.6% and nine in ten within 7%, soft ones worst, but no intensity was compared with a measurement; none of those tests was on a magnet."}, "notes": ["In our tests HSE06's electronic permittivity was 5% below the measured one in MnO, and 7 to 25% below PBEsol+U's in four oxides.", "By symmetry, the optical modes are 25Ag + 26Bg, seen in Raman spectra alone; and 27Au + 27Bu, seen in infrared spectra alone.", "Only a few kinds of bond are examined in naming a mode's motion, so it may also stretch others.", "The lines are at their harmonic, transverse frequencies. Stability away from Γ wasn't calculated. Intensities are areas, averaged over directions and for a mole of the formula as it's written. A relative one has the largest as 100, and is null where symmetry forbids the line. Brackets give the direction of the field that is absorbed. Only the main shares of the kinetic energy are given.", "The remaining notes are on the crystal's structure and ground state.", "In our tests on oxides, the gap in r²SCAN with a U missed measured ones by 0.5 eV on average, and was about as often too wide as too narrow.", "r²SCAN+U can choose the wrong magnetic order, or give one to a crystal that really has none."], "caution": "The crystal's structure or ground state is in some doubt; see the notes after the results.", "structure": {"cell": {"a": 11.82, "b": 8.289, "c": 10.165, "beta": 119.17}, "sites": [["Mg", "4e", 0, 0.5489, 0.25], ["V", "4c", 0.25, 0.25, 0], ["P", "8f", 0.01, 0.2397, 0.479], ["P", "8f", 0.1967, 0.0105, 0.6933], ["O", "8f", 0.0279, 0.379, 0.4021], ["O", "8f", 0.0443, 0.2641, 0.9152], ["O", "8f", 0.0757, 0.1067, 0.1439], ["O", "8f", 0.1454, 0.1483, 0.5671], ["O", "8f", 0.1995, 0.423, 0.8236], ["O", "8f", 0.2309, 0.0759, 0.8424]], "relaxed_in": "r²SCAN+U (U = 1 eV on V)", "starting_structure": "a calculated one from the Materials Project"}, "values": {"infrared_active_lines": 54, "strongest_line_cm-1": 998, "its_intensity_km_per_mol": 2200, "total_intensity_km_per_mol": 12638, "highest_polar_longitudinal_frequency_cm-1": 1379, "lines": [{"frequency_cm-1": 83, "symmetry": "Ag", "relative_intensity": null, "raman_active": true, "kinetic_energy": "O 86%", "motion": "bends P₄O₁₂ groups"}, {"frequency_cm-1": 98, "symmetry": "Bg", "relative_intensity": null, "raman_active": true, "kinetic_energy": "O 92%", "motion": "bends P₄O₁₂ groups"}, {"frequency_cm-1": 100, "symmetry": "Bg", "relative_intensity": null, "raman_active": true, "kinetic_energy": "O 69%, P 29%", "motion": "turns P₄O₁₂ groups"}, {"frequency_cm-1": 101, "symmetry": "Ag", "relative_intensity": null, "raman_active": true, "kinetic_energy": "O 79%, P 21%", "motion": "turns P₄O₁₂ groups"}, {"frequency_cm-1": 102, "symmetry": "Bu (⊥ b)", "relative_intensity": 0, "raman_active": false, "kinetic_energy": "O 69%, P 30%", "motion": "shifts P₄O₁₂ groups"}, {"frequency_cm-1": 106, "symmetry": "Au (∥ b)", "relative_intensity": 0, "raman_active": false, "kinetic_energy": "O 53%, P 32%", "motion": "shifts P₄O₁₂ groups"}, {"frequency_cm-1": 129, "symmetry": "Au (∥ b)", "relative_intensity": 0, "raman_active": false, "kinetic_energy": "O 64%, P 33%", "motion": "shifts P₄O₁₂ groups"}, {"frequency_cm-1": 134, "symmetry": "Bg", "relative_intensity": null, "raman_active": true, "kinetic_energy": "O 79%, P 20%", "motion": "turns P₄O₁₂ groups"}, {"frequency_cm-1": 148, "symmetry": "Bu (⊥ b)", "relative_intensity": 0, "raman_active": false, "kinetic_energy": "O 69%, V 16%", "motion": "bends P₄O₁₂ groups"}, {"frequency_cm-1": 151, "symmetry": "Au (∥ b)", "relative_intensity": 0, "raman_active": false, "kinetic_energy": "O 62%, V 26%", "motion": "bends P₄O₁₂ groups"}, {"frequency_cm-1": 163, "symmetry": "Bu (⊥ b)", "relative_intensity": 0, "raman_active": false, "kinetic_energy": "O 65%, V 22%", "motion": "bends P₄O₁₂ groups"}, {"frequency_cm-1": 170, "symmetry": "Ag", "relative_intensity": null, "raman_active": true, "kinetic_energy": "O 73%, P 24%", "motion": "turns P₄O₁₂ groups"}, {"frequency_cm-1": 186, "symmetry": "Bg", "relative_intensity": null, "raman_active": true, "kinetic_energy": "O 69%, P 23%", "motion": "bends P₄O₁₂ groups"}, {"frequency_cm-1": 193, "symmetry": "Ag", "relative_intensity": null, "raman_active": true, "kinetic_energy": "O 72%, P 24%", "motion": "bends P₄O₁₂ groups"}, {"frequency_cm-1": 196, "symmetry": "Bu (⊥ b)", "relative_intensity": 1, "raman_active": false, "kinetic_energy": "O 76%", "motion": "bends P₄O₁₂ groups"}, {"frequency_cm-1": 197, "symmetry": "Au (∥ b)", "relative_intensity": 0, "raman_active": false, "kinetic_energy": "O 74%", "motion": "bends P₄O₁₂ groups"}, {"frequency_cm-1": 200, "symmetry": "Bg", "relative_intensity": null, "raman_active": true, "kinetic_energy": "O 74%, P 18%", "motion": "bends P₄O₁₂ groups"}, {"frequency_cm-1": 203, "symmetry": "Au (∥ b)", "relative_intensity": 0, "raman_active": false, "kinetic_energy": "O 71%", "motion": "bends P₄O₁₂ groups"}, {"frequency_cm-1": 203, "symmetry": "Bg", "relative_intensity": null, "raman_active": true, "kinetic_energy": "O 75%, P 17%", "motion": "bends P₄O₁₂ groups"}, {"frequency_cm-1": 221, "symmetry": "Ag", "relative_intensity": null, "raman_active": true, "kinetic_energy": "O 82%", "motion": "bends P₄O₁₂ groups"}, {"frequency_cm-1": 225, "symmetry": "Bu (⊥ b)", "relative_intensity": 0, "raman_active": false, "kinetic_energy": "V 49%, O 31%"}, {"frequency_cm-1": 226, "symmetry": "Au (∥ b)", "relative_intensity": 1, "raman_active": false, "kinetic_energy": "O 52%, V 31%"}, {"frequency_cm-1": 230, "symmetry": "Ag", "relative_intensity": null, "raman_active": true, "kinetic_energy": "O 78%, P 20%", "motion": "bends P₄O₁₂ groups"}, {"frequency_cm-1": 247, "symmetry": "Au (∥ b)", "relative_intensity": 0, "raman_active": false, "kinetic_energy": "O 87%", "motion": "bends P₄O₁₂ groups"}, {"frequency_cm-1": 251, "symmetry": "Bu (⊥ b)", "relative_intensity": 0, "raman_active": false, "kinetic_energy": "O 79%", "motion": "bends P₄O₁₂ groups"}, {"frequency_cm-1": 256, "symmetry": "Ag", "relative_intensity": null, "raman_active": true, "kinetic_energy": "O 46%, Mg 32%, P 21%"}, {"frequency_cm-1": 256, "symmetry": "Bg", "relative_intensity": null, "raman_active": true, "kinetic_energy": "O 56%, Mg 28%, P 16%"}, {"frequency_cm-1": 262, "symmetry": "Bu (⊥ b)", "relative_intensity": 2, "raman_active": false, "kinetic_energy": "O 46%, V 41%"}, {"frequency_cm-1": 269, "symmetry": "Au (∥ b)", "relative_intensity": 0, "raman_active": false, "kinetic_energy": "V 76%, O 22%"}, {"frequency_cm-1": 288, "symmetry": "Bg", "relative_intensity": null, "raman_active": true, "kinetic_energy": "O 50%, Mg 43%"}, {"frequency_cm-1": 291, "symmetry": "Bu (⊥ b)", "relative_intensity": 14, "raman_active": false, "kinetic_energy": "Mg 61%, O 29%"}, {"frequency_cm-1": 301, "symmetry": "Ag", "relative_intensity": null, "raman_active": true, "kinetic_energy": "O 67%, Mg 22%", "motion": "bends P₄O₁₂ groups"}, {"frequency_cm-1": 305, "symmetry": "Bu (⊥ b)", "relative_intensity": 14, "raman_active": false, "kinetic_energy": "Mg 42%, O 31%, V 25%"}, {"frequency_cm-1": 309, "symmetry": "Bg", "relative_intensity": null, "raman_active": true, "kinetic_energy": "O 54%, Mg 40%", "motion": "bends P₄O₁₂ groups"}, {"frequency_cm-1": 311, "symmetry": "Bu (⊥ b)", "relative_intensity": 3, "raman_active": false, "kinetic_energy": "O 55%, V 31%"}, {"frequency_cm-1": 316, "symmetry": "Au (∥ b)", "relative_intensity": 2, "raman_active": false, "kinetic_energy": "O 47%, V 28%, Mg 19%"}, {"frequency_cm-1": 321, "symmetry": "Au (∥ b)", "relative_intensity": 4, "raman_active": false, "kinetic_energy": "O 75%", "motion": "bends P₄O₁₂ groups"}, {"frequency_cm-1": 325, "symmetry": "Bg", "relative_intensity": null, "raman_active": true, "kinetic_energy": "O 69%, P 16%, Mg 15%", "motion": "bends P₄O₁₂ groups"}, {"frequency_cm-1": 332, "symmetry": "Ag", "relative_intensity": null, "raman_active": true, "kinetic_energy": "O 84%", "motion": "bends P₄O₁₂ groups"}, {"frequency_cm-1": 335, "symmetry": "Bu (⊥ b)", "relative_intensity": 3, "raman_active": false, "kinetic_energy": "O 77%, Mg 16%", "motion": "bends P₄O₁₂ groups"}, {"frequency_cm-1": 342, "symmetry": "Ag", "relative_intensity": null, "raman_active": true, "kinetic_energy": "O 85%", "motion": "bends P₄O₁₂ groups"}, {"frequency_cm-1": 343, "symmetry": "Au (∥ b)", "relative_intensity": 6, "raman_active": false, "kinetic_energy": "O 68%, Mg 20%", "motion": "bends P₄O₁₂ groups"}, {"frequency_cm-1": 353, "symmetry": "Bu (⊥ b)", "relative_intensity": 0, "raman_active": false, "kinetic_energy": "O 83%", "motion": "bends P₄O₁₂ groups"}, {"frequency_cm-1": 359, "symmetry": "Bg", "relative_intensity": null, "raman_active": true, "kinetic_energy": "O 68%, P 17%, Mg 15%", "motion": "bends P₄O₁₂ groups"}, {"frequency_cm-1": 360, "symmetry": "Au (∥ b)", "relative_intensity": 10, "raman_active": false, "kinetic_energy": "O 70%, V 21%", "motion": "bends P₄O₁₂ groups"}, {"frequency_cm-1": 381, "symmetry": "Au (∥ b)", "relative_intensity": 4, "raman_active": false, "kinetic_energy": "O 74%", "motion": "bends P₄O₁₂ groups"}, {"frequency_cm-1": 386, "symmetry": "Bu (⊥ b)", "relative_intensity": 7, "raman_active": false, "kinetic_energy": "O 70%, V 17%", "motion": "bends P₄O₁₂ groups"}, {"frequency_cm-1": 392, "symmetry": "Bg", "relative_intensity": null, "raman_active": true, "kinetic_energy": "O 76%, P 16%", "motion": "bends P₄O₁₂ groups"}, {"frequency_cm-1": 397, "symmetry": "Ag", "relative_intensity": null, "raman_active": true, "kinetic_energy": "O 78%, P 21%", "motion": "bends P₄O₁₂ groups"}, {"frequency_cm-1": 414, "symmetry": "Ag", "relative_intensity": null, "raman_active": true, "kinetic_energy": "O 69%, P 21%", "motion": "bends P₄O₁₂ groups"}, {"frequency_cm-1": 414, "symmetry": "Bg", "relative_intensity": null, "raman_active": true, "kinetic_energy": "O 64%, P 28%", "motion": "bends P₄O₁₂ groups"}, {"frequency_cm-1": 424, "symmetry": "Au (∥ b)", "relative_intensity": 1, "raman_active": false, "kinetic_energy": "O 78%", "motion": "bends P₄O₁₂ groups"}, {"frequency_cm-1": 424, "symmetry": "Bu (⊥ b)", "relative_intensity": 2, "raman_active": false, "kinetic_energy": "O 72%", "motion": "bends P₄O₁₂ groups"}, {"frequency_cm-1": 438, "symmetry": "Bg", "relative_intensity": null, "raman_active": true, "kinetic_energy": "O 88%", "motion": "bends P₄O₁₂ groups"}, {"frequency_cm-1": 448, "symmetry": "Ag", "relative_intensity": null, "raman_active": true, "kinetic_energy": "O 81%, P 17%", "motion": "bends P₄O₁₂ groups"}, {"frequency_cm-1": 451, "symmetry": "Ag", "relative_intensity": null, "raman_active": true, "kinetic_energy": "O 68%, P 31%", "motion": "bends P₄O₁₂ groups"}, {"frequency_cm-1": 456, "symmetry": "Bg", "relative_intensity": null, "raman_active": true, "kinetic_energy": "O 63%, P 35%", "motion": "bends P₄O₁₂ groups"}, {"frequency_cm-1": 459, "symmetry": "Au (∥ b)", "relative_intensity": 1, "raman_active": false, "kinetic_energy": "O 57%, P 36%", "motion": "bends P₄O₁₂ groups"}, {"frequency_cm-1": 467, "symmetry": "Bu (⊥ b)", "relative_intensity": 0, "raman_active": false, "kinetic_energy": "O 51%, P 35%", "motion": "bends P₄O₁₂ groups"}, {"frequency_cm-1": 497, "symmetry": "Bu (⊥ b)", "relative_intensity": 21, "raman_active": false, "kinetic_energy": "O 63%, P 34%", "motion": "bends P₄O₁₂ groups"}, {"frequency_cm-1": 501, "symmetry": "Au (∥ b)", "relative_intensity": 26, "raman_active": false, "kinetic_energy": "O 56%, P 35%", "motion": "bends P₄O₁₂ groups"}, {"frequency_cm-1": 507, "symmetry": "Ag", "relative_intensity": null, "raman_active": true, "kinetic_energy": "O 72%, P 27%", "motion": "bends P₄O₁₂ groups"}, {"frequency_cm-1": 518, "symmetry": "Bu (⊥ b)", "relative_intensity": 12, "raman_active": false, "kinetic_energy": "O 82%", "motion": "bends P₄O₁₂ groups"}, {"frequency_cm-1": 530, "symmetry": "Au (∥ b)", "relative_intensity": 0, "raman_active": false, "kinetic_energy": "O 93%", "motion": "bends P₄O₁₂ groups"}, {"frequency_cm-1": 543, "symmetry": "Bg", "relative_intensity": null, "raman_active": true, "kinetic_energy": "O 74%, P 20%", "motion": "bends P₄O₁₂ groups"}, {"frequency_cm-1": 553, "symmetry": "Bu (⊥ b)", "relative_intensity": 16, "raman_active": false, "kinetic_energy": "O 72%, P 24%", "motion": "bends P₄O₁₂ groups"}, {"frequency_cm-1": 565, "symmetry": "Ag", "relative_intensity": null, "raman_active": true, "kinetic_energy": "O 81%, P 19%", "motion": "bends P₄O₁₂ groups"}, {"frequency_cm-1": 566, "symmetry": "Au (∥ b)", "relative_intensity": 0, "raman_active": false, "kinetic_energy": "O 61%, P 37%", "motion": "bends P₄O₁₂ groups"}, {"frequency_cm-1": 574, "symmetry": "Bg", "relative_intensity": null, "raman_active": true, "kinetic_energy": "O 81%, P 17%", "motion": "bends P₄O₁₂ groups"}, {"frequency_cm-1": 582, "symmetry": "Au (∥ b)", "relative_intensity": 6, "raman_active": false, "kinetic_energy": "O 70%, P 23%", "motion": "bends P₄O₁₂ groups"}, {"frequency_cm-1": 582, "symmetry": "Bu (⊥ b)", "relative_intensity": 0, "raman_active": false, "kinetic_energy": "O 66%, P 29%", "motion": "bends P₄O₁₂ groups"}, {"frequency_cm-1": 588, "symmetry": "Bg", "relative_intensity": null, "raman_active": true, "kinetic_energy": "O 83%, P 16%", "motion": "bends P₄O₁₂ groups"}, {"frequency_cm-1": 593, "symmetry": "Ag", "relative_intensity": null, "raman_active": true, "kinetic_energy": "O 78%, P 19%", "motion": "bends P₄O₁₂ groups"}, {"frequency_cm-1": 661, "symmetry": "Bg", "relative_intensity": null, "raman_active": true, "kinetic_energy": "P 50%, O 49%", "motion": "stretches P–O symmetrically"}, {"frequency_cm-1": 674, "symmetry": "Ag", "relative_intensity": null, "raman_active": true, "kinetic_energy": "O 52%, P 47%", "motion": "stretches P–O symmetrically"}, {"frequency_cm-1": 701, "symmetry": "Bu (⊥ b)", "relative_intensity": 6, "raman_active": false, "kinetic_energy": "P 63%, O 36%", "motion": "stretches P–O"}, {"frequency_cm-1": 702, "symmetry": "Au (∥ b)", "relative_intensity": 0, "raman_active": false, "kinetic_energy": "P 64%, O 36%", "motion": "stretches P–O"}, {"frequency_cm-1": 732, "symmetry": "Au (∥ b)", "relative_intensity": 5, "raman_active": false, "kinetic_energy": "O 50%, P 50%", "motion": "stretches P–O"}, {"frequency_cm-1": 735, "symmetry": "Bu (⊥ b)", "relative_intensity": 10, "raman_active": false, "kinetic_energy": "P 53%, O 47%", "motion": "stretches P–O"}, {"frequency_cm-1": 785, "symmetry": "Ag", "relative_intensity": null, "raman_active": true, "kinetic_energy": "P 71%, O 29%", "motion": "stretches P–O"}, {"frequency_cm-1": 810, "symmetry": "Bg", "relative_intensity": null, "raman_active": true, "kinetic_energy": "P 71%, O 29%", "motion": "stretches P–O"}, {"frequency_cm-1": 913, "symmetry": "Bg", "relative_intensity": null, "raman_active": true, "kinetic_energy": "O 88%", "motion": "stretches P–O antisymmetrically"}, {"frequency_cm-1": 913, "symmetry": "Ag", "relative_intensity": null, "raman_active": true, "kinetic_energy": "O 87%", "motion": "stretches P–O antisymmetrically"}, {"frequency_cm-1": 998, "symmetry": "Bu (⊥ b)", "relative_intensity": 100, "raman_active": false, "kinetic_energy": "O 79%, P 21%", "motion": "stretches P–O"}, {"frequency_cm-1": 1011, "symmetry": "Au (∥ b)", "relative_intensity": 23, "raman_active": false, "kinetic_energy": "O 74%, P 25%", "motion": "stretches P–O"}, {"frequency_cm-1": 1020, "symmetry": "Bu (⊥ b)", "relative_intensity": 14, "raman_active": false, "kinetic_energy": "O 78%, P 22%", "motion": "stretches P–O"}, {"frequency_cm-1": 1034, "symmetry": "Au (∥ b)", "relative_intensity": 68, "raman_active": false, "kinetic_energy": "O 79%, P 21%", "motion": "stretches P–O"}, {"frequency_cm-1": 1053, "symmetry": "Ag", "relative_intensity": null, "raman_active": true, "kinetic_energy": "O 69%, P 31%", "motion": "stretches P–O"}, {"frequency_cm-1": 1059, "symmetry": "Bg", "relative_intensity": null, "raman_active": true, "kinetic_energy": "O 78%, P 22%", "motion": "stretches P–O"}, {"frequency_cm-1": 1067, "symmetry": "Ag", "relative_intensity": null, "raman_active": true, "kinetic_energy": "O 97%", "motion": "stretches P–O"}, {"frequency_cm-1": 1080, "symmetry": "Bg", "relative_intensity": null, "raman_active": true, "kinetic_energy": "O 85%", "motion": "stretches P–O"}, {"frequency_cm-1": 1091, "symmetry": "Bu (⊥ b)", "relative_intensity": 40, "raman_active": false, "kinetic_energy": "O 77%, P 23%", "motion": "stretches P–O"}, {"frequency_cm-1": 1102, "symmetry": "Au (∥ b)", "relative_intensity": 0, "raman_active": false, "kinetic_energy": "O 77%, P 22%", "motion": "stretches P–O"}, {"frequency_cm-1": 1114, "symmetry": "Au (∥ b)", "relative_intensity": 3, "raman_active": false, "kinetic_energy": "O 78%, P 22%", "motion": "stretches P–O"}, {"frequency_cm-1": 1115, "symmetry": "Bu (⊥ b)", "relative_intensity": 3, "raman_active": false, "kinetic_energy": "O 77%, P 23%", "motion": "stretches P–O"}, {"frequency_cm-1": 1141, "symmetry": "Bg", "relative_intensity": null, "raman_active": true, "kinetic_energy": "O 68%, P 32%", "motion": "stretches P–O"}, {"frequency_cm-1": 1155, "symmetry": "Ag", "relative_intensity": null, "raman_active": true, "kinetic_energy": "O 67%, P 33%", "motion": "stretches P–O"}, {"frequency_cm-1": 1287, "symmetry": "Au (∥ b)", "relative_intensity": 11, "raman_active": false, "kinetic_energy": "O 60%, P 40%", "motion": "stretches P–O antisymmetrically"}, {"frequency_cm-1": 1290, "symmetry": "Bu (⊥ b)", "relative_intensity": 23, "raman_active": false, "kinetic_energy": "O 61%, P 39%", "motion": "stretches P–O antisymmetrically"}, {"frequency_cm-1": 1290, "symmetry": "Ag", "relative_intensity": null, "raman_active": true, "kinetic_energy": "O 62%, P 38%", "motion": "stretches P–O antisymmetrically"}, {"frequency_cm-1": 1297, "symmetry": "Bg", "relative_intensity": null, "raman_active": true, "kinetic_energy": "O 60%, P 40%", "motion": "stretches P–O antisymmetrically"}, {"frequency_cm-1": 1299, "symmetry": "Bu (⊥ b)", "relative_intensity": 73, "raman_active": false, "kinetic_energy": "O 60%, P 40%", "motion": "stretches P–O antisymmetrically"}, {"frequency_cm-1": 1323, "symmetry": "Ag", "relative_intensity": null, "raman_active": true, "kinetic_energy": "O 60%, P 40%", "motion": "stretches P–O antisymmetrically"}, {"frequency_cm-1": 1336, "symmetry": "Au (∥ b)", "relative_intensity": 31, "raman_active": false, "kinetic_energy": "O 61%, P 39%", "motion": "stretches P–O antisymmetrically"}, {"frequency_cm-1": 1346, "symmetry": "Bg", "relative_intensity": null, "raman_active": true, "kinetic_energy": "O 60%, P 40%", "motion": "stretches P–O antisymmetrically"}]}, "ground_state": {"method": "r²SCAN+U", "program": "dft", "energy_above_hull_meV_per_atom": 8, "magnetic_order": "ferromagnetic", "kind_of_order_is_decided_in_this_method": false}, "notes_on_the_results": {"notes": ["The Born charges, as means over directions and each element's atoms, are 2.40 for Mg, 2.07 for V, 3.59 for P and −1.57 for O. A line's dipole needn't follow from the mean Born charges, since their principal values run from −3.18 to −0.86 for O.", "The remaining notes are on the crystal's structure and ground state.", "The magnetic order is undecided, since the lowest states are too close to rank with confidence."]}, "run_times": {"this_property": ["r²SCAN+U finite-difference Γ-point phonons with their ground state (36 atoms, 45 k-points, spin-polarised): 16 min on 16 vCPUs (AMD EPYC).", "r²SCAN+U single point with Berry-phase polarisation, 55 runs (36 atoms, 4×4×4 k-mesh, spin-polarised): 21 s to 2.5 min each on 16 vCPUs, summing to 66 min.", "HSE06 single point (36 atoms, 15 k-points, spin-polarised): 46 s on 16 vCPUs (Intel Xeon).", "HSE06 DFPT permittivity and Born charges with their ground state (36 atoms, 15 k-points, further k-points of its own for the field's response, spin-polarised): 14 min on 32 vCPUs (Intel Xeon).", "Together these used 30 vCPU-hours."]}}